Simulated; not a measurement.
{"formula": "NbSe2ICl", "space_group": "P-1", "property": "spin–orbit splittings at the band edges", "method": {"name": "r²SCAN with spin–orbit coupling", "program": "dft", "known_error": "In our tests on 11 semiconductors with no atom heavier than tellurium, r²SCAN's split-off energies were typically 5% under the measured ones (in Carrier and Wei, arXiv:cond-mat/0403409), while its gaps are usually too narrow, and its spin splittings have had only one test against measurement (Sakano et al., arXiv:1205.3005)."}, "notes": ["The bands, and so the gap, were made self-consistent with spin–orbit coupling, with no atom moved.", "The crystal has an inversion, which with time reversal keeps every level twofold, so no band's spins are split.", "Coordinates of k are in the reciprocal axes of the conventional cell.", "The remaining notes are on the crystal's structure and ground state.", "The gap in r²SCAN+rVV10 is typically 20 to 30% too narrow, by our tests."], "values": {"r²SCAN_gap_without_the_coupling_eV": 1.16, "r²SCAN_gap_with_the_coupling_eV": 1.14, "valence_top_at": "zone-boundary point k = (0, 0.5, 0)", "conduction_bottom_at": "zone-boundary point k = (0.5, 0, 0)", "valence_spin_splitting_meV": 0, "valence_spin_splitting_coefficient_α_eV_Å": 0, "conduction_spin_splitting_meV": 0, "conduction_spin_splitting_coefficient_α_eV_Å": 0}, "structure": {"cell": {"a": 6.619, "b": 6.78, "c": 7.32, "alpha": 72.36, "beta": 68.05, "gamma": 62.85}, "sites": [["Nb", "2i", 0.2499, 0.1119, 0], ["Se", "2i", 0.3947, 0.9556, 0.3249], ["Se", "2i", 0.4565, 0.2689, 0.129], ["I", "2i", 0.1693, 0.5634, 0.744], ["Cl", "2i", 0.0104, 0.8653, 0.2097]], "relaxed_in": "r²SCAN+rVV10", "starting_structure": "a calculated one, made by putting other elements into a structure from the Materials Project or the Crystallography Open Database and relaxing it with the learned potential PET-OMat"}, "ground_state": {"method": "r²SCAN+rVV10", "program": "dft", "energy_above_hull_meV_per_atom": 5, "magnetic_order": "none"}, "notes_on_the_results": {"notes": ["Without the coupling, neither edge is a threefold level that lies clear of the other bands, so no split-off energy is given."]}, "run_times": {"this_property": ["r²SCAN single point (10 atoms, 48 k-points): 19 s on 4 vCPUs (Intel Xeon).", "r²SCAN single point (10 atoms, 180 k-points): 16 s on 16 vCPUs (Intel Xeon).", "r²SCAN single point with band energies, 2 runs (10 atoms, 48 k-points): 4 s (bands at 82 k-points) and 6 s (bands at 154 k-points) on 16 vCPUs (AMD EPYC).", "r²SCAN single point with band energies (10 atoms, 48 k-points, bands at 30 k-points): 21 s on 4 vCPUs (Intel Xeon).", "r²SCAN+SOC single point with band energies (10 atoms, 48 k-points, with a search for the band edges over many further k-points): 44 s on 16 vCPUs (Intel Xeon).", "Together these used 21 vCPU-minutes."]}}